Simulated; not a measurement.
{"formula": "MgAu4Al3", "space_group": "I4/mmm", "property": "optical response and colour of a metal", "method": {"name": "r²SCAN", "program": "dft", "known_error": "In our tests on 21 metals, its reflectance near 633 nm missed the measured one by 4 percentage points in the median, but by 19 to 28 in copper, TiN and AuAl₂, and in an earlier test by 38 in VN."}, "notes": ["The spectrum is that of independent particles, without local fields or spin–orbit coupling. The free electrons' damping isn't calculated, but taken as 0.1 eV. The transitions between bands are smeared by 0.1 eV, and their lifetimes, which would smooth peaks and dips, are left out.", "A reflectance is a flat surface's at normal incidence, and the colour is that of its mirror reflection in daylight. They and ε are means over polarisations. The film is free-standing and has that mean ε, and the sunlight is AM1.5G. The sphere is far smaller than the wavelength, and a value for a range is a mean over photon energy.", "r²SCAN puts the filled d bands of Au too high, so any transitions from them begin too low, in a true metal by some tenths of an eV.", "The lowest plasmon is taken as the first energy at which ε₁ rises through zero with an ε₂ under 2, or under 5 if that zero is sharp. The strongest peak of energy loss can lie far higher. Over 8 eV ε₁ often grazes zero, so the plasmon can be many eV wide, and another zero could have counted. Its energy hasn't been tested against measurement."], "values": {"unscreened_plasma_energy_of_free_electrons_eV": 8.02, "least_unscreened_plasma_energy_over_polarisations_eV": 7.8, "polarisation_of_plasmon_and_onset": "none, as they are those of the mean ε", "lowest_plasmon_eV": 15.65, "interband_onset_eV": null, "reflectance_percent": {"450 nm": 84, "550 nm": 81, "633 nm": 81, "650 nm": 81}, "permittivity_at_633_nm": {"ε1": -28, "ε2": 22}, "interband_ε2": {"0.5 eV": 64, "0.75 eV": 50, "1 eV": 49, "1.25 eV": 45, "1.5 eV": 37, "2 eV": 20, "3 eV": 5.4, "5 eV": 2.6}, "plasmonic_quality_−ε1/ε2_at_633_nm": 1.3, "colour_CIELAB": {"L*": 92, "a*": 0, "b*": -1, "C*": 1}, "sunlight_absorbed_by_an_opaque_piece_percent": 17, "daylight_through_a_10_nm_film_percent": 17, "width_of_hyperbolic_range_eV": 0.0, "absorption_of_a_small_sphere_in_water_um2_per_um3": {"400 to 700 nm": 7.7, "700 to 1350 nm": 2.0}, "mean_interband_ε2_from_800_to_2500_nm": 48}, "structure": {"cell": {"a": 4.466, "c": 13.126}, "sites": [["Mg", "2a", 0, 0, 0], ["Au", "8g", 0, 0.5, 0.1294], ["Al", "2b", 0, 0, 0.5], ["Al", "4e", 0, 0, 0.2506]], "relaxed_in": "r²SCAN", "starting_structure": "a calculated one from the Alexandria database"}, "ground_state": {"method": "r²SCAN", "program": "dft", "energy_above_hull_meV_per_atom": 102, "magnetic_order": "none"}, "notes_on_the_results": {"notes": ["The free electrons' plasma energy is 8.02 eV (8.1 across c and 7.8 along c). The mean ε₁ first rises through zero at 6.43 eV, but with an ε₂ of 3.4 that is too damped to count as a plasmon. With such a loss a zero counts only if its width is under a fifth of its energy, and this one's width is more than that energy. The lowest zero that is sharp, or has little loss, is the plasmon at 15.65 eV.", "The mean ε₂ of the transitions between bands is already over 1 at 0.3 eV, the lowest energy that is looked at, so no onset is given. A clear window, in which it stays under 1 just above the plasmon, is looked for only where the plasmon lies under 5 eV.", "Between 0.5 and 5 eV, a small sphere of it in water absorbs with its most prominent peak at 4.41 eV, where its cross-section for each volume is 183 μm² per μm³ and ε is −3.2 + 2.5i. The sphere's plasmon needs ε₁ near −3.5 and a small ε₂.", "From 6.27 eV to 6.54 eV, ε₁ is negative for one polarisation and positive for another, and that is the widest of several such stretches. But to count as hyperbolic it has to be larger in size than ε₂ in both, and no such range is 0.05 eV wide. Within that stretch it comes nearest at 6.37 eV, where ε is −0.14 + 3.5i across c and 0.13 + 3.3i along c."]}, "run_times": {"this_property": ["r²SCAN single point with independent-particle optics (8 atoms, 512 k-points, 89 bands, k·p interpolation between the k-points): 56 s on 4 vCPUs (AMD EPYC)."]}}